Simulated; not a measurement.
{"formula": "Rb2CeSnSe4", "space_group": "P2/m", "property": "Bader charges", "method": {"name": "r²SCAN+rVV10, with Bader's analysis of the density", "program": "our DFT code", "known_error": "In our tests on over 100 crystals, our DFT code's and VASP's mean charges of an element differed by 0.01 e in the median, and by about 0.3 e at most, in perchlorates, where our DFT code's match a calculation with all the electrons."}, "notes": ["Sites are numbered by element in the order of the structure's list, and are given only where an element's atoms differ by 0.05 e or more.", "A Bader charge is not an oxidation state: in a salt it's usually smaller, and in an alloy it also counts how the atoms share the space.", "Our own script averages the atoms' charges, and gives any maximum of the density on a bond between two like atoms of a non-metal or metalloid to those atoms.", "The values leave out spin–orbit coupling.", "The remaining notes are on the crystal's structure and ground state.", "r²SCAN leaves the 4f electron of trivalent Ce at the Fermi level, which can make an insulator a metal. A partly filled 4f shell has several states in r²SCAN, and a calculation can end in one that is up to 0.1 eV per atom above the lowest.", "The ground state's two gaps alone don't show whether spin–orbit coupling has inverted the bands.", "With spin–orbit coupling a gap in r²SCAN+rVV10 is usually too narrow, unless the bands are inverted, so it needn't be nearer the real one than the gap without."], "caution": "The crystal's structure or ground state is in some doubt; see the notes after the results.", "values": {"mean_charges_e": {"Rb": 0.79, "Ce": 1.84, "Sn": 0.99, "Se": -1.1}, "charges_of_unlike_sites_e": {"Se1": -1.13, "Se2": -1.08}, "mean_basin_volumes_Å3": {"Rb": 28.9, "Ce": 20.2, "Sn": 23.8, "Se": 37.8}}, "structure": {"cell": {"a": 7.545, "b": 4.313, "c": 8.142, "beta": 107.25}, "sites": [["Rb", "1a", 0, 0, 0], ["Rb", "1e", 0.5, 0.5, 0], ["Ce", "1f", 0, 0.5, 0.5], ["Sn", "1g", 0.5, 0, 0.5], ["Se", "2m", 0.2245, 0, 0.6969], ["Se", "2n", 0.253, 0.5, 0.3023]], "relaxed_in": "r²SCAN+rVV10", "starting_structure": "a calculated one from the Alexandria database"}, "ground_state": {"method": "r²SCAN+rVV10", "program": "our DFT code", "energy_above_hull_meV_per_atom": 54, "magnetic_order": "none"}, "notes_on_the_results": {"notes": ["The remaining notes are on the crystal's structure and ground state.", "In r²SCAN+rVV10, a gap as narrow as this crystal's is often half the real one, or less.", "Its Ce comes out tetravalent, with no moment, which is doubtful in a compound without N, O, F or Cl: in our tests Ce was trivalent in all 30 such compounds that had a gap and a measured structure, though most of their formulas ask for that. So the real crystal, if it exists, may have moments on Ce, and then a narrower gap or none, whatever the method's usual error."]}, "run_times": {"this_property": ["Our DFT code, r²SCAN+rVV10 single point with Bader charges (8 atoms, 144 k-points): 37 s on 4 vCPUs (Intel Xeon)."]}}